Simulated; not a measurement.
{"formula": "Ta2NiTeSe4", "space_group": "Cmcm", "property": "Bader charges", "method": {"name": "r²SCAN+rVV10, with Bader's analysis of the density", "program": "our DFT code", "known_error": "In our tests on over 100 crystals, our DFT code's and VASP's mean charges of an element differed by 0.01 e in the median, and by about 0.3 e at most, in perchlorates, where our DFT code's match a calculation with all the electrons."}, "notes": ["Sites are numbered by element in the order of the structure's list, and are given only where an element's atoms differ by 0.05 e or more.", "A Bader charge is not an oxidation state: in a salt it's usually smaller, and in an alloy it also counts how the atoms share the space.", "Our own script averages the atoms' charges, and gives any maximum of the density on a bond between two like atoms of a non-metal or metalloid to those atoms.", "Electrons between the atoms, as in an electride, count as an atom's unless the density has a maximum there.", "The values leave out spin–orbit coupling."], "values": {"mean_charges_e": {"Ni": -0.03, "Ta": 1.75, "Te": -0.36, "Se": -0.77}, "charges_of_unlike_sites_e": {"Se1": -0.69, "Se2": -0.86}, "mean_basin_volumes_Å3": {"Ni": 12.8, "Ta": 13.4, "Te": 31.1, "Se": 28.5}}, "structure": {"cell": {"a": 3.51, "b": 13.239, "c": 15.896}, "sites": [["Ni", "4c", 0, 0.2106, 0.25], ["Ta", "8f", 0, 0.2731, 0.607], ["Te", "4c", 0, 0.8465, 0.25], ["Se", "8f", 0, 0.0935, 0.141], ["Se", "8f", 0, 0.3548, 0.0456]], "relaxed_in": "r²SCAN+rVV10", "starting_structure": "a calculated one, made by putting other elements into a structure from the Materials Project or the Crystallography Open Database and relaxing it with the learned potential PET-OMat"}, "ground_state": {"method": "r²SCAN+rVV10", "program": "our DFT code", "energy_above_hull_meV_per_atom": 19, "magnetic_order": "none"}, "run_times": {"this_property": ["Our DFT code, r²SCAN+rVV10 single point with Bader charges (16 atoms, 324 k-points): 56 s on 16 vCPUs (Intel Xeon)."]}}